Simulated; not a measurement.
{"formula": "CuGe13Si17P", "space_group": "Pm", "property": "relaxed structure and formation energy", "method": {"name": "r²SCAN", "program": "dft", "known_error": "On alloys and other crystals with few anions or none in our tests, it missed measured formation enthalpies by 0.05 eV per atom and volumes by 1.5% on average. Its competing phases and elements may have used any of our builds. Put on one zero, their energies agreed within 0.13 meV per atom in nine of ten, but about one magnetic run in fifty ended in another state."}, "notes": ["A learned potential took the relaxation's first steps, and DFT finished it. No distortion of lower symmetry was looked for, except any that an order of spins or orbitals brings, so the crystal may be unstable against one.", "The hull is built from a list of measured and predicted phases of these elements, in the same method. Most of those were relaxed by a learned potential and then loosely by DFT, which in a few left the potential's cell as it was.", "In our tests the cohesive energies of 22 transition metals missed by 0.4 eV per atom on average, and a compound carries its elements' errors in proportion.", "The states at the Fermi level are averaged over about 0.1 eV.", "A label such as Ge1 counts that element's sites, in the structure's order.", "Our list of phases has no other structure of this formula, so none was compared."], "values": {"formation_energy_eV_per_atom": 0.027, "energy_above_hull_meV_per_atom": 47, "cohesive_energy_eV_per_atom": 4.26, "band_gap_eV": 0.0, "states_at_fermi_level_per_eV_per_atom": 0.07, "unenhanced_sommerfeld_coefficient_mJ_per_K2_per_mol_of_atoms": 0.17, "density_g_per_cm3": 3.77, "volume_Å3_per_atom": 20.86, "magnetic_order": "none", "dimensions_of_bonding": 3, "is_polar": true, "nearest_neighbours_Å": {"Cu–P": 2.22, "Si–P": 2.22, "Cu–Si": 2.27, "Ge–P": 2.31, "Si–Si": 2.34, "Ge–Si": 2.38}, "neighbours": {"Cu": "2 P at 2.22 Å and 2 Si at 2.27 and 2.29 Å [CuP₂Si₂, with angles of 82, 111 and 124°]", "Ge1, Ge11, Ge12 and Ge13": "3 Si at 2.40 to 2.42 Å and 1 Ge at 2.45 to 2.46 Å", "Ge2": "4 Si (2 at 2.40 and 2 at 2.45 Å) [tetrahedron]", "Ge3, Ge4 and Ge6": "2 Si at 2.40 to 2.45 Å and 2 Ge at 2.43 to 2.45 Å", "Ge5, Ge8, Ge9 and Ge10": "1 Si at 2.38 to 2.41 Å and 3 Ge at 2.43 to 2.46 Å", "Ge7": "1 P at 2.31 Å and 3 Si at 2.38 Å [GePSi₃ tetrahedron, angles 102 to 115°]", "Si1, Si8, Si10, Si12, Si13, Si14 and Si17": "3 Si at 2.34 to 2.38 Å and 1 Ge at 2.40 to 2.45 Å", "Si2, Si4, Si5, Si15 and Si16": "1 Si at 2.34 to 2.37 Å and 3 Ge at 2.38 to 2.44 Å", "Si3": "2 Si at 2.37 and 2.38 Å and 2 Ge at 2.41 Å", "Si6": "1 Cu at 2.27 Å and 3 Ge (2 at 2.38 and 1 at 2.45 Å)", "Si7": "4 Si at 2.38 Å [tetrahedron]", "Si9": "1 Cu at 2.29 Å, 2 Si at 2.35 Å and 1 Ge at 2.45 Å", "Si11": "1 P at 2.22 Å, 2 Si at 2.35 Å and 1 Ge at 2.38 Å", "P": "1 Si at 2.22 Å, 2 Cu at 2.22 Å and 1 Ge at 2.31 Å [PSiCu₂Ge tetrahedron, angles 97 to 124°]"}, "shortest_distances_of_other_pairs_Å": {"Cu–Ge": 3.47, "Cu–Cu": 3.92}, "lowest_mixture_of_other_formulas": [{"formula": "Si", "share_of_atoms": 0.505}, {"formula": "Ge", "share_of_atoms": 0.406}, {"formula": "CuSi2P3", "space_group": "Cc", "share_of_atoms": 0.062, "formation_energy_eV_per_atom": -0.275, "structure_is_from": "Alexandria"}, {"formula": "Cu4Si", "space_group": "P2_13", "share_of_atoms": 0.026, "formation_energy_eV_per_atom": -0.081, "structure_is_from": "our own calculations"}], "energy_above_that_mixture_meV_per_atom": 47}, "structure": {"cell": {"a": 5.581, "b": 3.923, "c": 30.493, "beta": 90.1}, "sites": [["Cu", "1a", -0.0029, 0, 0.0001], ["Ge", "1a", 0.0455, 0, 0.6261], ["Ge", "1a", 0.0475, 0, 0.8853], ["Ge", "1a", 0.0515, 0, 0.1136], ["Ge", "1a", 0.2938, 0, 0.4346], ["Ge", "1a", 0.2968, 0, 0.6926], ["Ge", "1b", 0.5412, 0.5, 0.1818], ["Ge", "1b", 0.5416, 0.5, 0.9431], ["Ge", "1b", 0.555, 0.5, 0.4346], ["Ge", "1b", 0.5561, 0.5, 0.6909], ["Ge", "1b", 0.7931, 0.5, 0.1169], ["Ge", "1b", 0.8028, 0.5, 0.2462], ["Ge", "1b", 0.8053, 0.5, 0.5008], ["Ge", "1b", 0.8075, 0.5, 0.7569], ["Si", "1a", 0.0449, 0, 0.3697], ["Si", "1a", 0.0552, 0, 0.5003], ["Si", "1a", 0.0532, 0, 0.2443], ["Si", "1a", 0.0567, 0, 0.7581], ["Si", "1a", 0.293, 0, 0.1802], ["Si", "1a", 0.3026, 0, 0.9509], ["Si", "1a", 0.3017, 0, 0.3077], ["Si", "1a", 0.3051, 0, 0.5628], ["Si", "1a", 0.31, 0, 0.0487], ["Si", "1a", 0.3075, 0, 0.8209], ["Si", "1b", 0.5411, 0.5, 0.054], ["Si", "1b", 0.5458, 0.5, 0.5638], ["Si", "1b", 0.5445, 0.5, 0.3091], ["Si", "1b", 0.5483, 0.5, 0.8196], ["Si", "1b", 0.7961, 0.5, 0.626], ["Si", "1b", 0.7997, 0.5, 0.8811], ["Si", "1b", 0.8027, 0.5, 0.3703], ["P", "1b", 0.8106, 0.5, 0.0005]], "relaxed_in": "r²SCAN", "before_relaxation": {"source": "a calculated one from the Open Quantum Materials Database", "space_group": "Pm", "cell": {"a": 5.609, "b": 3.946, "c": 30.851, "beta": 90.13}, "sites": [["Cu", "1a", 0, 0, 0], ["Ge", "1a", 0.0424, 0, 0.6241], ["Ge", "1a", 0.0495, 0, 0.8831], ["Ge", "1a", 0.0555, 0, 0.1157], ["Ge", "1a", 0.2918, 0, 0.4351], ["Ge", "1a", 0.2942, 0, 0.6906], ["Ge", "1b", 0.543, 0.5, 0.1835], ["Ge", "1b", 0.5426, 0.5, 0.942], ["Ge", "1b", 0.5543, 0.5, 0.4351], ["Ge", "1b", 0.5562, 0.5, 0.6892], ["Ge", "1b", 0.7933, 0.5, 0.118], ["Ge", "1b", 0.8041, 0.5, 0.2483], ["Ge", "1b", 0.8042, 0.5, 0.5009], ["Ge", "1b", 0.8086, 0.5, 0.7553], ["Si", "1a", 0.0432, 0, 0.3707], ["Si", "1a", 0.0534, 0, 0.5002], ["Si", "1a", 0.0561, 0, 0.2464], ["Si", "1a", 0.0589, 0, 0.7564], ["Si", "1a", 0.2933, 0, 0.1827], ["Si", "1a", 0.2998, 0, 0.949], ["Si", "1a", 0.3022, 0, 0.3096], ["Si", "1a", 0.3038, 0, 0.5616], ["Si", "1a", 0.3087, 0, 0.0504], ["Si", "1a", 0.309, 0, 0.8187], ["Si", "1b", 0.5409, 0.5, 0.0546], ["Si", "1b", 0.542, 0.5, 0.5629], ["Si", "1b", 0.5437, 0.5, 0.3109], ["Si", "1b", 0.5491, 0.5, 0.8181], ["Si", "1b", 0.7928, 0.5, 0.6242], ["Si", "1b", 0.7996, 0.5, 0.8795], ["Si", "1b", 0.8031, 0.5, 0.3714], ["P", "1b", 0.8071, 0.5, 0.0005]]}}, "notes_on_the_results": {"notes": ["The formation energy is relative to fcc Cu, diamond Ge, diamond Si and black P (measured enthalpies usually start from red P or else from white P, which lies higher).", "No moments survive from a start with parallel spins.", "It has no gap, as the valence and conduction bands overlap, by at least 0.51 eV."]}, "run_times": {"relaxation_and_ground_state": ["The learned potential PET-MAD, first guess at the structure, which DFT may not use (32 atoms): 12 s on 4 vCPUs (AMD EPYC).", "r²SCAN single point, 4 runs (32 atoms): from 20 s (50 k-points, light settings) to 60 s (140 k-points) on 16 vCPUs (AMD EPYC), summing to 2.2 min.", "r²SCAN relaxation (32 atoms, 60 k-points, 7 steps): 58 s on 16 vCPUs (AMD EPYC).", "r²SCAN single point with band energies, 2 runs (32 atoms, 70 k-points): 44 s (bands at 26 k-points) and 1.8 min (bands at 123 k-points) on 16 vCPUs (AMD EPYC).", "Together these used 93 vCPU-minutes."]}}